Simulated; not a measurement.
{"formula": "Zn2As2O7", "space_group": "C2/c", "property": "elastic stiffness", "method": {"name": "r²SCAN, from the stresses under strains of about 1% with the atoms relaxed, at 0 K", "program": "dft", "known_error": "In our tests of r²SCAN on semiconductors and insulators without moments, the bulk modulus was typically 6% from the measured one (167 crystals), and the shear modulus 4%, mostly too high (57)."}, "notes": ["The constants are the independent ones, in Voigt's notation, with x along a and y in the plane of a and b.", "The first three moduli are a polycrystal's, as Hill's means of Reuss's and Voigt's bounds, and they give the sound speeds and the Debye temperature. The hydrostatic bulk modulus is a single crystal's, in the limit of zero pressure. The minimum conductivity is Cahill's estimate of what vibrations alone would carry in the same solid fully disordered, at high temperature, and isn't the crystal's.", "An elastically stable crystal can still have unstable vibrations.", "The remaining notes are on the crystal's structure and ground state.", "The gap in r²SCAN is typically 20 to 30% too narrow, by our tests."], "structure": {"cell": {"a": 20.171, "b": 8.422, "c": 9.659, "beta": 100.04}, "sites": [["Zn", "8f", 0.0158, 0.1853, 0.0377], ["Zn", "8f", 0.164, 0.3152, 0.1651], ["Zn", "8f", 0.1845, 0.3136, 0.7078], ["As", "8f", 0.0684, 0.4832, 0.8679], ["As", "8f", 0.0984, 0.0017, 0.3135], ["As", "8f", 0.2408, 0.0186, 0.539], ["O", "4e", 0, 0.5942, 0.25], ["O", "8f", 0.0315, 0.0123, 0.8956], ["O", "8f", 0.0517, 0.3473, 0.4411], ["O", "8f", 0.0861, 0.3337, 0.984], ["O", "8f", 0.0925, 0.1597, 0.2056], ["O", "8f", 0.1159, 0.1611, 0.7331], ["O", "8f", 0.1306, 0.4986, 0.7728], ["O", "8f", 0.1603, 0.0617, 0.4535], ["O", "8f", 0.2071, 0.4916, 0.5785], ["O", "8f", 0.2372, 0.1544, 0.1243], ["O", "8f", 0.2443, 0.3263, 0.3517]], "relaxed_in": "r²SCAN", "starting_structure": "a measured one from the Crystallography Open Database"}, "values": {"bulk_modulus_GPa": 90.0, "shear_modulus_GPa": 40.8, "young_modulus_GPa": 106, "poisson_ratio": 0.3, "elastically_stable": true, "elastic_constants_GPa": {"C11": 153, "C12": 70.6, "C13": 65.5, "C22": 170, "C23": 78.1, "C33": 139, "C44": 53.0, "C55": 44.3, "C66": 31.9, "C15": -32.4, "C25": -23.4, "C35": -25.2, "C46": -3.5}, "density_g_per_cm3": 4.84, "hydrostatic_bulk_modulus_GPa": 80.9, "bulk_modulus_bounds_GPa": [80.9, 99.0], "shear_modulus_bounds_GPa": [39.1, 42.4], "universal_anisotropy_index": 0.64, "bulk_over_shear_modulus": 2.21, "young_moduli_along_x_y_z_GPa": [105, 116, 92.8], "linear_compressibilities_along_x_y_z_per_TPa": [4.88, 2.74, 4.74], "longitudinal_sound_speed_km_per_s": 5.46, "transverse_sound_speed_km_per_s": 2.9, "mean_sound_speed_km_per_s": 3.24, "debye_temperature_K": 419, "minimum_lattice_thermal_conductivity_W_per_m_K": 1.2}, "ground_state": {"method": "r²SCAN", "program": "dft", "energy_above_hull_meV_per_atom": 0, "magnetic_order": "none"}, "run_times": {"this_property": ["r²SCAN relaxation in a fixed cell for the elastic constants, 4 runs (66 atoms, 30 k-points): from 5 s (5 steps) to 6 s (6 steps) on one H100 GPU, summing to 23 s.", "r²SCAN relaxation in a fixed cell for the elastic constants, 5 runs (66 atoms, 30 k-points): from 35 s (6 steps) to 66 s (5 steps) on 16 vCPUs, summing to 3.8 min.", "Together these used 61 vCPU-minutes and 23 s of an H100."]}}